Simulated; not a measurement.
{"formula": "La3Mg7In4", "space_group": "C2/m", "property": "orbital make-up of the electronic states", "method": {"name": "r²SCAN, with Löwdin's projections of the states", "program": "our DFT code", "known_error": "In our tests on 61 crystals, our DFT code and VASP agreed within 0.05 eV on a centre and 1 point on a share nine times in ten, but another choice of orbitals often changes a share by 10 to 60% of itself, and typically moves a centre by 0.1 eV, or by 0.3 for an early metal's d and 0.7 for a metal's p."}, "notes": ["Our DFT code projects the states on free atoms' orbitals, made orthogonal by Löwdin's method, and our own script averages over energy, so counts and shares are approximate.", "A shell's centre is the mean energy of the middle 80% of its filled states, over all its element's atoms, and its marks are the means around their 10% and 90% points. Its count includes its share of the bonds, so a formally empty shell has one too.", "Energies are from the Fermi level, and states are counted down to −12 eV, or −17 for La 5d, In 5s and In 5p. A shell may have gaps between its marks, so its centre is a mean and needn't be a level. Weight in a distant band can pull a mark far out, and the centre too.", "Densities of states are of both spins, and are converged to about 5%, except beside narrow peaks and in dips. Those at the Fermi level are averaged over about 0.1 eV, so beside a steep edge they take in its tail.", "The rest of the states lies in shells that aren't named, such as most elements' outer s, or in no orbital, as between the atoms. Most metals' empty p shells aren't projected on, so their neighbours' counts and shares take in part of that weight.", "The d shell of La is wide enough to take in part of the neighbours' states, so its weight in the filled states and at the Fermi level can be too high.", "The f shell of La is empty in the free atom, so its count is mixed in from other states, and its weight in the filled states and at the Fermi level depends much on the projection.", "These states are calculated without spin–orbit coupling, which would split In 5p."], "values": {"filled_shells": {"La 5d": {"electrons_per_atom": 2.4, "centre_eV": -1.53, "lower_mark_eV": -4.8, "upper_mark_eV": -0.3}, "La 4f": {"electrons_per_atom": 0.1, "centre_eV": -1.03, "lower_mark_eV": -3.0, "upper_mark_eV": -0.2}, "In 5s": {"electrons_per_atom": 1.4, "centre_eV": -5.66, "lower_mark_eV": -6.8, "upper_mark_eV": -2.6}, "In 5p": {"electrons_per_atom": 3.2, "centre_eV": -1.72, "lower_mark_eV": -3.8, "upper_mark_eV": -0.5}}, "states_at_the_fermi_level_per_eV_per_atom": 0.36, "mean_states_per_eV_per_atom_in_ranges_from_the_fermi_level": {"−1.5 to 0 eV": 0.64, "−0.3 to 0 eV": 0.45, "0 to 0.3 eV": 0.43, "0 to 1.5 eV": 0.55}, "shares_at_the_fermi_level_percent": {"La 5d": 45, "In 5p": 29, "La 4f": 4, "In 5s": 2, "the rest": 21}, "states_at_the_fermi_level_per_eV_per_atom_of_its_element": {"La 5d": 0.75, "La 4f": 0.066, "In 5s": 0.02, "In 5p": 0.36}}, "structure": {"cell": {"a": 17.772, "b": 4.829, "c": 10.628, "beta": 125.85}, "sites": [["La", "2a", 0, 0, 0], ["La", "4i", 0.2979, 0, 0.2926], ["Mg", "2c", 0, 0, 0.5], ["Mg", "4i", 0.1559, 0, 0.4288], ["Mg", "4i", 0.3317, 0, 0.9817], ["Mg", "4i", 0.4962, 0, 0.6879], ["In", "4i", 0.129, 0, 0.8456], ["In", "4i", 0.35, 0, 0.7319]], "relaxed_in": "r²SCAN", "starting_structure": "a calculated one from the Alexandria database"}, "ground_state": {"method": "r²SCAN", "program": "our DFT code", "energy_above_hull_meV_per_atom": 10, "magnetic_order": "none"}, "notes_on_the_results": {"notes": ["Within 1.5 eV of the Fermi level the density of states, per eV and atom and averaged over about 0.1 eV, is highest (1.27) at the upper end of that range. Within 1.5 eV of the Fermi level it is lowest (0.36) at the Fermi level."]}, "run_times": {"this_property": ["Our DFT code, r²SCAN single point with density of states (14 atoms, 8×8×8 k-mesh, 15×15×15 k-mesh for the density of states): 6.3 min on 16 vCPUs (AMD EPYC)."]}}